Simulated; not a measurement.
{"formula": "La2Se3", "space_group": "P2_1/m", "property": "lattice thermal conductivity", "of": {"temperature_K": 300}, "method": {"name": "the phonons' Boltzmann equation with three-phonon, four-phonon and isotope scattering, and wave-like tunnelling between branches, on forces from r²SCAN+rVV10", "program": "The DFT code, phono3py 4.13 and FourPhonon 1.3, with our own scripts for the force constants", "known_error": "In our test of r²SCAN near 300 K on 44 crystals that are bonded in three dimensions, it lay typically 13% above single crystals' measured values and 50% above polycrystals', and one in ten was off by a factor of 2."}, "notes": ["The conductivity is a mean over directions, for the perfect lattice as it is at 0 K, whether or not that survives to this temperature.", "The force constants were fitted to the forces in 142 randomly displaced supercells, with Born charges found by perturbation theory with r²SCAN.", "The strongest bonds set the cubic forces' share, which says little of a loosely held atom.", "The carriers' medians are weighted by the heat that each mode carries, and that of the free path needn't be the product of the other two. These medians follow whichever modes still carry the heat, so more scattering can raise them.", "Branches are counted from the lowest at each wavevector.", "The phonons' mesh has 945 wavevectors, and a listed mode's share of the heat is that of all its equivalent wavevectors together. The modes nearest Γ also stand for the longer waves that the mesh misses, so their shares, and those of the lowest frequencies, depend on the mesh.", "Tunnelling between branches is in the conductivity, and is left out of the shares of the heat and of the medians.", "An element's sites are numbered in the order in which the structure lists them.", "Wavevectors q are in the reciprocal axes of the conventional cell."], "caution": "The crystal's structure or ground state is in some doubt; see the notes after the results.", "structure": {"cell": {"a": 8.346, "b": 4.262, "c": 8.511, "beta": 93.17}, "sites": [["La", "2e", 0.1878, 0.25, 0.1428], ["La", "2e", 0.2642, 0.25, 0.617], ["Se", "2e", 0.4853, 0.25, 0.3277], ["Se", "2e", 0.8214, 0.25, 0.1089], ["Se", "2e", 0.8829, 0.25, 0.6223]], "relaxed_in": "r²SCAN+rVV10", "starting_structure": "a calculated one from the Alexandria database"}, "values": {"conductivity_W_per_m_K": 2.3, "conductivity_by_axis_W_per_m_K": {"a": 2.1, "b": 3.0, "c": 1.8}, "principal_conductivities_W_per_m_K": [1.7, 2.3, 3.0], "isotopically_pure_conductivity_W_per_m_K": 2.3, "conductivity_in_100_nm_grains_W_per_m_K": 1.7, "conductivity_by_axis_within_one_100_nm_grain_W_per_m_K": {"a": 1.6, "b": 2.3, "c": 1.3}, "frequency_below_which_heat_is_carried_in_100_nm_grains_cm-1": {"50%": 58, "90%": 140}, "percent_of_heat_by_the_lowest_three_branches_in_100_nm_grains": 49, "lattice_thermal_diffusivity_mm2_per_s": 1.7, "isochoric_heat_capacity_MJ_per_m3_K": 1.33, "heat_carriers": {"median_free_path_nm": 17, "median_speed_km_per_s": 1.9, "median_lifetime_ps": 9.5, "percent_of_heat_capacity_that_carries_half_the_heat": 2.1}, "frequency_below_which_heat_is_carried_cm-1": {"50%": 45, "90%": 122}, "percent_of_heat_by_frequency_cm-1": {"0 to 20": 16, "20 to 40": 29, "40 to 60": 18, "60 to 80": 13, "80 to 100": 9, "100 to 120": 5, "120 to 140": 3, "140 to 160": 3, "over 160": 5}, "percent_of_heat_by_branch": {"1": 19, "2": 22, "3": 19, "4": 4, "5": 4, "6": 4, "7 to 30": 27}, "modes_that_carry_the_most_heat": [{"branch": 2, "at": "q = (0, 1/15, 1/7)", "equivalent_wavevectors": 4, "frequency_cm-1": 18, "speed_km_per_s": 2.3, "lifetime_ps": 130, "percent_of_heat": 2.9}, {"branch": 3, "at": "q = (0, 1/15, 0)", "equivalent_wavevectors": 2, "frequency_cm-1": 22, "speed_km_per_s": 4.2, "lifetime_ps": 43, "percent_of_heat": 2.0}, {"branch": 3, "at": "q = (1/9, 0, 0)", "equivalent_wavevectors": 2, "frequency_cm-1": 18, "speed_km_per_s": 4.0, "lifetime_ps": 58, "percent_of_heat": 1.9}, {"branch": 3, "at": "q = (1/9, 1/15, 0)", "equivalent_wavevectors": 4, "frequency_cm-1": 27, "speed_km_per_s": 3.9, "lifetime_ps": 30, "percent_of_heat": 1.9}, {"branch": 3, "at": "q = (0, 0, 1/7)", "equivalent_wavevectors": 2, "frequency_cm-1": 22, "speed_km_per_s": 3.9, "lifetime_ps": 39, "percent_of_heat": 1.7}, {"branch": 2, "at": "q = (1/9, 0, 0)", "equivalent_wavevectors": 2, "frequency_cm-1": 9, "speed_km_per_s": 2.0, "lifetime_ps": 180, "percent_of_heat": 1.4}, {"branch": 2, "at": "q = (1/9, 1/15, 1/7)", "equivalent_wavevectors": 4, "frequency_cm-1": 21, "speed_km_per_s": 2.2, "lifetime_ps": 65, "percent_of_heat": 1.2}, {"branch": 3, "at": "q = (1/9, 0, 1/7)", "equivalent_wavevectors": 2, "frequency_cm-1": 30, "speed_km_per_s": 4.0, "lifetime_ps": 34, "percent_of_heat": 1.2}], "heat_capacity_weighted_anharmonic_linewidth_percent_of_frequency": 1.4, "cubic_forces_at_classical_thermal_displacements_percent_of_harmonic": 18, "four_phonon_percent_of_heat_carrying_phonons_scattering": 5, "tunnelling_percent_of_conductivity": 6}, "ground_state": {"method": "r²SCAN+rVV10", "program": "dft", "energy_above_hull_meV_per_atom": 76, "magnetic_order": "none"}, "notes_on_the_results": {"notes": ["The direction of the lowest principal value lies 26° from c.", "The conductivity would be 6% higher without four-phonon scattering, and 1% lower in the relaxation-time approximation.", "Our own correction for the longest sound waves, which phono3py's mesh samples poorly, gives 9% of the conductivity.", "The grains' walls are taken to scatter every phonon. The conductivity in grains includes 0.14 W/(m K) of tunnelling, which was calculated again with the walls' scattering added to the modes' widths. The values by axis within one grain include tunnelling.", "Tunnelling isn't calculated again for the mean values without four-phonon scattering and with one isotope of each element, but is held at 0.14 W/(m K).", "By the fitted force constants, the lowest optical mode at Γ is 54 cm⁻¹, with 72% of its kinetic energy on La (48% on La1 and 24% on La2) and 28% on Se (16% on Se2); and the lowest mode of the waves that double the cell, at q = (1/2, 0, 0), is 29 cm⁻¹, moving the atoms mostly along b, with 59% of its kinetic energy on La (48% on La1 and 11% on La2) and 41% on Se (24% on Se2 and 16% on Se3). Under 40 cm⁻¹ the fit can be off by tens of cm⁻¹, and can hide a weak instability. A mode can be low because its atoms are heavy, so these shares needn't show which atom is held most loosely.", "A separate calculation of its harmonic spectrum, by frozen waves, found no imaginary mode at its own wavevectors.", "The remaining notes are on the crystal's structure and ground state.", "The crystal lies 76 meV per atom above another structure of this formula, one built by analogy with a form of Pm₂Se₃, in space group Pnma.", "At its size, the gap in r²SCAN+rVV10 is typically 20 to 40% too narrow, by our tests, and can be under half the real one."]}, "run_times": {"this_property": ["Drawing of randomly displaced supercells: 1 s on 4 vCPUs (Intel Xeon).", "r²SCAN+rVV10 single point, 146 runs: from 8 s (30 atoms, 8 k-points) to 86 s (50 atoms, 18 k-points) on 16 vCPUs, summing to 57 min.", "r²SCAN DFPT permittivity and Born charges with their ground state (10 atoms, 72 k-points, further k-points of its own for the field's response): 65 s on 16 vCPUs (Intel Xeon).", "phono3py and FourPhonon, phonon Boltzmann transport with three-phonon scattering and randomly sampled four-phonon processes, after a fit of force constants to given forces (10 atoms, 945 three-phonon q-points): 5.6 min on 16 vCPUs (AMD EPYC).", "Together these used 17 vCPU-hours."]}}